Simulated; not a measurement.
{"formula": "Sc8C3OS4", "space_group": "R-3m", "property": "optical response and colour of a metal", "method": {"name": "r²SCAN", "program": "dft", "known_error": "In our tests on 21 metals, its reflectance near 633 nm missed the measured one by 4 percentage points in the median, but by 19 to 28 in copper, TiN and AuAl₂, and in an earlier test by 38 in VN."}, "notes": ["The spectrum is that of independent particles, without local fields or spin–orbit coupling. The free electrons' damping isn't calculated, but taken as 0.1 eV. The transitions between bands are smeared by 0.1 eV, and their lifetimes, which would smooth peaks and dips, are left out.", "A reflectance is a flat surface's at normal incidence, and the colour is that of its mirror reflection in daylight. They and ε are means over polarisations. The film is free-standing and has that mean ε, and the sunlight is AM1.5G. The sphere is far smaller than the wavelength, and a value for a range is a mean over photon energy.", "The lowest plasmon is taken as the first energy at which ε₁ rises through zero with an ε₂ under 2, or under 5 if that zero is sharp. The strongest peak of energy loss can lie far higher."], "structure": {"cell": {"a": 6.864, "c": 17.555}, "sites": [["Sc", "6c", 0, 0, 0.237], ["Sc", "18h", 0.1629, 0.8371, 0.0972], ["C", "9d", 0.5, 0, 0.5], ["O", "3b", 0, 0, 0.5], ["S", "3a", 0, 0, 0], ["S", "9e", 0.5, 0, 0]], "relaxed_in": "r²SCAN", "starting_structure": "a calculated one from the Alexandria database"}, "values": {"unscreened_plasma_energy_of_free_electrons_eV": 3.74, "least_unscreened_plasma_energy_over_polarisations_eV": 3.47, "polarisation_of_plasmon_and_onset": "across c", "lowest_plasmon_eV": 1.28, "interband_onset_eV": null, "width_of_clear_window_above_plasmon_eV": 0.26, "reflectance_percent": {"450 nm": 33, "550 nm": 33, "633 nm": 28, "650 nm": 27}, "permittivity_at_633_nm": {"ε1": 9.7, "ε2": 3.5}, "interband_ε2": {"0.5 eV": 5.2, "0.75 eV": 1.4, "1 eV": 0.94, "1.25 eV": 0.64, "1.5 eV": 0.87, "2 eV": 3.9, "3 eV": 6.4, "5 eV": 7.1}, "colour_CIELAB": {"L*": 64, "a*": -5, "b*": 0, "C*": 5}, "sunlight_absorbed_by_an_opaque_piece_percent": 63, "daylight_through_a_10_nm_film_percent": 48, "width_of_hyperbolic_range_eV": 0.0, "absorption_of_a_small_sphere_in_water_um2_per_um3": {"400 to 700 nm": 11, "700 to 1350 nm": 14}, "mean_interband_ε2_from_800_to_2500_nm": 1.3}, "ground_state": {"method": "r²SCAN", "program": "dft", "energy_above_hull_meV_per_atom": 19, "magnetic_order": "none"}, "notes_on_the_results": {"notes": ["The free electrons' plasma energy is 3.74 eV (3.9 across c and 3.5 along c). The plasmon is given for light polarised across c, where the crystal conducts best. With the transitions between bands, the lowest plasmon lies at 1.28 eV, where that polarisation's ε₁ rises through zero and ε₂, with the free electrons' part, is 1.4. By axis, the lowest plasmons are: 1.28 eV across c and 1.12 eV along c.", "Up to 8 eV, the mean ε₂ of the transitions between bands has local peaks of 8.5 at 2.6 eV and 8.9 at 5.7 eV. For light polarised across c, the ε₂ of the transitions between bands is already over 1 at 0.3 eV, the lowest energy that is looked at, so no onset is given. But it falls under 1 higher up. Counting only energies below 5 eV, it stays there longest from 0.97 eV, and that stretch ends at 1.54 eV. It stays under 1 from the plasmon up to 1.54 eV, which is a clear window of 0.26 eV.", "At 633 nm, depending on the polarisation, it reflects 27% across c and 30% along c, a contrast of 3 points.", "Between 0.5 and 5 eV, a small sphere of it in water absorbs with its most prominent peak at 1.13 eV, where its cross-section for each volume is 51 μm² per μm³ and ε is −3.4 + 1.7i for the polarisation that absorbs most. The sphere's plasmon needs ε₁ near −3.5 and a small ε₂.", "From 7.34 eV to 7.50 eV, ε₁ is negative for one polarisation and positive for another, and that is the widest of several such stretches. But to count as hyperbolic it has to be larger in size than ε₂ in both, and no such range is 0.05 eV wide. Within that stretch it comes nearest at 7.45 eV, where ε is −0.13 + 5.7i across c and 0.18 + 6.8i along c."]}, "run_times": {"this_property": ["r²SCAN single point with independent-particle optics (16 atoms, 320 k-points, 180 bands, k·p interpolation between the k-points): 2.1 min on 4 vCPUs (AMD EPYC)."]}}